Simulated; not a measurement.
{"material": "amorphous SiO₂/largely crystalline HfO₂ with an oxide layer of Nd, at 3.6×10¹⁴ cations/cm²", "family": "thinner and thicker dipole layers between amorphous silica and largely crystalline hafnia", "design": {"dopant": "Nd", "codopant": null, "share": 50, "cations": 4}, "added_cations_1e14_per_cm2": {"Nd": 3.63}, "method": "Learned potentials made this structure. NEP89 quenched the two films, and PET-MAD relaxed them, and then, with every mass set to 25 u, melted the middle of the stack at 5000 K, held it at 3200 K for 4.5 ps, cooled it to 1400 K in 9 ps and then to 100 K, and relaxed it. r²SCAN in our DFT code at 500 eV (PAW, Γ point, dipole correction) then relaxed it for up to 12 steps, towards 0.12 eV/Å. Atoms tagged 0 stayed where the potentials put them, and those tagged 2 moved as one body. The undoped stacks' and crystalline oxides' values were calculated beforehand in our DFT code, with the same PAW files. A threshold shift is the vacuum step of a blank, which is the same stack with a layer of HfO₂, less this stack's. The learned potential is poor for open 4f shells, so it melted La in place of Nd, and only the DFT relaxation tells the two apart. There Nd is trivalent, with its 4f electrons held in the core, so their levels are left out of the gap. The blank's layer has as many cations as this one. What HSE06 adds to the blank is taken from a blank with eight. No cell was tested for whether bonds still join the silica to the hafnia.", "check_against_measurements": "At this dose the method failed its check. With La, Al and Y, mean shifts from the blank were 0.165 V off, where predicting no shift gives 0.166, though the three came out in the measured order. From the stack with no layer, which wasn't the check's zero, they were 0.05 V off. The measured values were interpolated or scaled from other doses, and the other elements and quantities are unchecked at this one. No measured shift was compared for Nd.", "limits": "There is no silicon channel, gate metal or fixed charge, and the layer was put at the interface by hand. The potentials have no explicit long-range electrostatics. PET-MAD's energies favour large dipoles more than r²SCAN's do, so it probably exaggerates differences between layers. The slab's free faces can set its gap. The melt's height is fixed by an assumed volume for each oxide, which the added thickness mostly repeats.", "note": "This is one small glass. Its step scatters from glass to glass by 0.6 to 1.2 V, depending on the layer, so only the mean of many is a prediction. A state's shares are as our DFT code divides it among the atoms, and another division would give other shares.", "caution": "Some of these results are doubtful; see the notes after them.", "zero_of_the_shifts": "The blank only adds HfO₂ to HfO₂, which should shift nothing, yet its vacuum step lies 0.21 ± 0.05 V from that of the stack with no layer, for an unknown cause. So the zero of these shifts is unsure by about that much, and those from the blank were mostly more negative than the measured ones.", "threshold_shift_of_all_cells_V": {"mean": -0.3, "standard_error": 0.073, "cells": 127, "mean_from_the_stack_with_no_layer": -0.086}, "r2SCAN": {"vacuum_step_hafnia_less_silica_eV": -1.234, "slab_gap_eV": 3.484, "highest_filled_state_shares": {"O": 0.95, "Si": 0.04, "Hf": 0.0, "Nd": 0.0}, "lowest_empty_state_shares": {"O": 0.48, "Si": 0.0, "Hf": 0.47, "Nd": 0.04}, "threshold_shift_V": -0.276, "largest_force_left_eV_per_angstrom": 0.118, "dopants": {"Nd": {"effective_coordination_number": 5.35, "oxygen_bond_angstrom": 2.376, "share_of_its_oxygens_on_Si": 0.48, "share_of_its_oxygens_on_Hf": 0.71}}, "Si_O_Si_bridges": 43, "oxygens_on_one_Si": 10, "O_O_bonds": 0}, "structure_from_the_learned_potentials": {"cell_angstrom": [10.5, 10.5, 28.0], "elements": "O O O O O O Si O Si Si Si O O O O O Si Si Si O O O O O O Si Si Si O O O Si O O O O Si O O O O Si O O O O Si Si O O Si Si O O Si O O O O O Si Si Si Si O O O Si O O O Si O O Hf O O Hf O Hf O O O Hf O Hf O O O O Hf O Hf Hf Hf Hf O O O O O O Hf O O O Hf O Hf O O O O Hf O O Hf Hf O O O Hf O O Hf O Hf O O O Hf Hf O O O Hf Hf O O O O Hf O O Nd Nd O Nd O O Nd O O O", "tags": "1011100110110100010100100110001000010111100100001000111100111110010101012111221222212211122121112112112221111211222212122112211221112212211122211111111111", "positions_angstrom": [[7.92, 2.723, 9.666], [5.072, 6.774, 6.449], [7.357, 5.427, 9.45], [8.297, 4.222, 11.648], [9.451, 7.528, 12.681], [7.881, 7.636, 6.112], [1.552, 8.604, 6.454], [5.138, 6.718, 10.002], [4.052, 5.522, 9.836], [4.148, 9.952, 6.286], [8.077, 0.473, 11.578], [4.392, 9.977, 17.318], [2.979, 3.093, 6.356], [4.688, 4.226, 10.662], [3.766, 5.393, 8.178], [9.77, 1.144, 8.543], [4.413, 2.364, 6.587], [3.985, 10.038, 14.294], [8.202, 1.289, 8.947], [2.813, 5.809, 10.784], [1.189, 4.68, 7.938], [5.832, 3.13, 6.279], [2.43, 5.818, 15.921], [2.469, 7.542, 7.318], [9.342, 5.638, 5.39], [10.416, 8.47, 13.668], [3.355, 0.993, 11.758], [9.357, 4.074, 5.837], [6.7, 7.83, 8.303], [0.802, 9.751, 7.318], [0.63, 6.668, 9.989], [0.252, 5.694, 8.799], [4.373, 0.968, 5.739], [9.897, 6.681, 7.798], [2.63, 5.498, 5.855], [7.46, 7.609, 10.903], [3.447, 0.871, 8.74], [9.602, 10.227, 17.432], [0.636, 9.994, 10.001], [6.009, 3.888, 12.903], [1.115, 7.511, 14.224], [7.42, 2.819, 6.559], [1.883, 1.278, 8.557], [3.587, 4.616, 13.364], [0.444, 3.66, 5.749], [4.423, 2.023, 8.176], [1.805, 4.212, 6.481], [0.62, 0.262, 8.557], [7.298, 1.682, 12.334], [3.784, 10.035, 7.879], [9.432, 7.019, 6.258], [6.34, 7.835, 6.726], [3.866, 10.315, 12.71], [9.858, 4.556, 9.624], [6.694, 6.907, 9.653], [1.18, 3.418, 16.469], [8.34, 2.939, 5.151], [7.462, 1.465, 7.492], [4.232, 7.148, 16.87], [3.821, 0.605, 10.274], [4.52, 3.865, 12.259], [8.333, 4.254, 9.999], [7.851, 7.969, 12.435], [3.541, 6.37, 6.904], [8.438, 3.956, 7.235], [7.68, 0.199, 10.022], [2.795, 9.296, 5.581], [7.475, 3.301, 12.699], [5.598, 9.187, 6.161], [9.64, 0.902, 11.673], [0.24, 7.899, 5.715], [0.55, 0.11, 11.497], [7.756, 3.067, 20.831], [3.794, 2.8, 16.645], [0.026, 4.711, 17.876], [7.833, 9.66, 12.49], [7.756, 10.068, 20.831], [3.917, 1.314, 21.328], [3.737, 8.222, 19.292], [1.252, 6.562, 22.423], [7.8, 1.316, 22.788], [10.284, 6.564, 21.029], [10.283, 3.064, 21.031], [2.636, 4.111, 15.134], [2.547, 4.813, 22.799], [1.252, 3.062, 22.424], [10.019, 1.635, 15.455], [2.574, 9.958, 15.063], [1.923, 8.501, 17.338], [7.799, 4.815, 22.786], [6.507, 3.062, 22.418], [9.938, 5.471, 16.094], [9.17, 4.814, 21.315], [2.726, 2.885, 18.511], [2.943, 6.624, 18.393], [7.922, 10.179, 18.632], [0.106, 1.313, 22.844], [4.343, 8.415, 14.395], [8.611, 8.277, 19.12], [5.36, 1.312, 22.849], [6.907, 2.19, 16.499], [3.829, 1.348, 19.171], [1.253, 10.062, 22.424], [0.105, 4.814, 22.845], [2.506, 6.566, 20.842], [9.114, 3.251, 17.224], [10.43, 1.569, 17.47], [8.951, 4.987, 19.161], [5.18, 1.254, 16.914], [10.282, 10.063, 21.032], [0.965, 4.101, 13.913], [3.445, 4.757, 18.991], [5.03, 10.063, 21.036], [6.506, 6.562, 22.417], [2.547, 1.316, 22.8], [5.359, 8.312, 22.849], [2.732, 7.918, 15.551], [9.17, 1.313, 21.316], [8.999, 1.425, 19.129], [2.505, 3.068, 20.84], [7.757, 6.567, 20.831], [7.388, 6.195, 18.841], [0.942, 6.375, 18.374], [2.547, 8.315, 22.797], [3.919, 8.313, 21.326], [8.298, 3.271, 14.073], [9.948, 3.689, 15.127], [5.359, 4.813, 22.849], [7.799, 8.314, 22.785], [5.182, 0.455, 14.95], [2.932, 9.972, 18.554], [7.486, 2.896, 18.455], [0.105, 8.312, 22.846], [5.03, 3.063, 21.036], [7.106, 9.836, 16.809], [6.507, 10.062, 22.418], [9.17, 8.313, 21.315], [7.738, 6.834, 17.068], [3.985, 2.342, 12.31], [6.38, 4.556, 18.576], [5.031, 6.562, 21.034], [3.917, 4.812, 21.327], [2.505, 10.069, 20.842], [0.775, 3.105, 18.819], [6.167, 7.916, 15.765], [8.032, 0.643, 14.999], [6.982, 7.472, 13.643], [9.961, 7.918, 16.982], [6.419, 1.186, 18.708], [1.74, 1.154, 11.775], [1.061, 5.892, 12.01], [0.627, 9.457, 12.601], [1.749, 0.936, 17.827], [9.528, 9.081, 14.85]]}, "structure_after_r2SCAN": {"cell_angstrom": [10.5, 10.5, 28.0], "elements": "O O O O O O Si O Si Si Si O O O O O Si Si Si O O O O O O Si Si Si O O O Si O O O O Si O O O O Si O O O O Si Si O O Si Si O O Si O O O O O Si Si Si Si O O O Si O O O Si O O Hf O O Hf O Hf O O O Hf O Hf O O O O Hf O Hf Hf Hf Hf O O O O O O Hf O O O Hf O Hf O O O O Hf O O Hf Hf O O O Hf O O Hf O Hf O O O Hf Hf O O O Hf Hf O O O O Hf O O Nd Nd O Nd O O Nd O O O", "tags": "1011100110110100010100100110001000010111100100001000111100111110010101012111221222212211122121112112112221111211222212122112211221112212211122211111111111", "positions_angstrom": [[7.909, 2.71, 9.654], [5.072, 6.774, 6.449], [7.354, 5.393, 9.411], [8.26, 4.164, 11.632], [9.513, 7.449, 12.491], [7.881, 7.636, 6.112], [1.552, 8.604, 6.454], [5.15, 6.665, 10.005], [4.056, 5.48, 9.832], [4.148, 9.952, 6.286], [8.065, 0.408, 11.511], [4.458, 9.602, 17.092], [2.979, 3.093, 6.356], [4.675, 4.141, 10.614], [3.766, 5.393, 8.178], [9.77, 1.144, 8.543], [4.413, 2.364, 6.587], [4.014, 9.782, 14.13], [8.202, 1.289, 8.947], [2.842, 5.75, 10.795], [1.189, 4.68, 7.938], [5.832, 3.13, 6.279], [2.335, 5.525, 15.886], [2.469, 7.542, 7.318], [9.342, 5.638, 5.39], [10.479, 8.32, 13.526], [3.33, 0.972, 11.742], [9.357, 4.074, 5.837], [6.7, 7.83, 8.303], [0.802, 9.751, 7.318], [0.652, 6.639, 9.991], [0.252, 5.694, 8.799], [4.373, 0.968, 5.739], [9.897, 6.681, 7.798], [2.63, 5.498, 5.855], [7.481, 7.594, 10.829], [3.447, 0.871, 8.74], [9.699, 9.842, 17.307], [0.63, 9.974, 9.987], [5.98, 3.827, 12.87], [1.18, 7.276, 13.931], [7.42, 2.819, 6.559], [1.883, 1.278, 8.557], [3.579, 4.629, 13.304], [0.444, 3.66, 5.749], [4.423, 2.023, 8.176], [1.805, 4.212, 6.481], [0.62, 0.262, 8.557], [7.208, 1.589, 12.212], [3.784, 10.035, 7.879], [9.432, 7.019, 6.258], [6.34, 7.835, 6.726], [3.82, 10.222, 12.599], [9.858, 4.547, 9.631], [6.691, 6.871, 9.622], [1.186, 3.077, 16.225], [8.34, 2.939, 5.151], [7.462, 1.465, 7.492], [4.228, 6.84, 16.584], [3.843, 0.647, 10.264], [4.495, 3.83, 12.218], [8.331, 4.238, 9.99], [7.912, 7.894, 12.348], [3.541, 6.37, 6.904], [8.438, 3.956, 7.235], [7.685, 0.143, 9.959], [2.795, 9.296, 5.581], [7.42, 3.192, 12.63], [5.598, 9.187, 6.161], [9.614, 0.878, 11.64], [0.24, 7.899, 5.715], [0.538, 0.094, 11.48], [7.732, 2.7, 20.55], [3.797, 2.509, 16.409], [0.029, 4.385, 17.63], [7.873, 9.595, 12.446], [7.731, 9.701, 20.55], [3.893, 0.946, 21.047], [3.696, 7.85, 19.01], [1.228, 6.196, 22.142], [7.775, 0.948, 22.507], [10.26, 6.198, 20.748], [10.259, 2.697, 20.75], [2.642, 3.866, 14.992], [2.522, 4.446, 22.518], [1.228, 2.696, 22.142], [9.986, 1.292, 15.216], [2.627, 9.691, 14.944], [1.887, 8.167, 17.08], [7.775, 4.448, 22.505], [6.482, 2.695, 22.137], [9.928, 5.153, 15.866], [9.145, 4.447, 21.034], [2.703, 2.531, 18.256], [2.858, 6.269, 18.092], [7.967, 9.834, 18.383], [0.082, 0.946, 22.563], [4.35, 8.159, 14.134], [8.597, 7.9, 18.852], [5.336, 0.945, 22.568], [6.891, 1.86, 16.284], [3.86, 0.999, 18.866], [1.228, 9.695, 22.143], [0.081, 4.447, 22.564], [2.482, 6.199, 20.561], [9.139, 2.915, 16.96], [10.448, 1.208, 17.212], [8.917, 4.62, 18.875], [5.172, 0.945, 16.77], [10.258, 9.696, 20.751], [0.995, 3.87, 13.714], [3.392, 4.422, 18.712], [5.006, 9.696, 20.755], [6.482, 6.195, 22.136], [2.523, 0.949, 22.519], [5.335, 7.945, 22.568], [2.764, 7.638, 15.321], [9.145, 0.946, 21.035], [9.007, 1.099, 18.869], [2.48, 2.7, 20.559], [7.733, 6.2, 20.55], [7.357, 5.838, 18.563], [0.843, 6.089, 18.169], [2.523, 7.948, 22.516], [3.894, 7.946, 21.045], [8.25, 3.045, 13.981], [9.969, 3.363, 14.91], [5.335, 4.446, 22.568], [7.774, 7.947, 22.504], [5.254, 0.133, 14.793], [2.936, 9.605, 18.268], [7.524, 2.57, 18.202], [0.081, 7.945, 22.564], [5.006, 2.696, 20.755], [7.192, 9.514, 16.554], [6.482, 9.695, 22.137], [9.146, 7.946, 21.034], [7.679, 6.533, 16.805], [3.93, 2.312, 12.367], [6.366, 4.194, 18.299], [5.007, 6.195, 20.753], [3.893, 4.446, 21.046], [2.48, 9.702, 20.56], [0.761, 2.764, 18.557], [6.13, 7.704, 15.602], [7.963, 0.361, 14.796], [7.074, 7.372, 13.558], [9.908, 7.568, 16.783], [6.456, 0.846, 18.483], [1.717, 1.158, 11.738], [1.062, 5.725, 11.974], [0.634, 9.46, 12.596], [1.783, 0.615, 17.559], [9.596, 8.811, 14.757]]}, "notes_on_the_results": {"known_limit": "Where our DFT code holds a lanthanide's 4f shell in the core, it uses pslibrary's PAW files with an added f projector. That projector was set by agreement with VASP, so a repeat in VASP isn't wholly independent. "}, "run_times": ["melt and quench of 2 cells with the learned potential PET-MAD, 64 runs (154 atoms): 2,499 to 5,071 s each on 4 vCPUs (AMD EPYC, Intel Xeon).", "r²SCAN relaxation in our DFT code, 127 runs (154 atoms): 107 to 627 s each on 16 vCPUs (AMD EPYC, Intel Xeon).", "HSE06 single point in our DFT code, 4 runs (154 atoms): 523 to 857 s each on 16 vCPUs (AMD EPYC, Intel Xeon)."]}